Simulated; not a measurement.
{"formula": "Fe4Co3Ir", "space_group": "P4/mmm", "property": "magnetic ground state among collinear orders", "method": {"name": "r²SCAN", "program": "dft", "known_error": "On metals of V to Ni other than oxides and halides in our tests, it told rightly whether a magnet has a net moment or is an antiferromagnet in 82 of 96, made strong magnets' net moments 14% too large on average, and gave moments to 13 of 22 that have no magnetic order. Its competing phases and elements may have used any of our builds. Put on one zero, their energies agreed within 0.13 meV per atom in nine of ten, but about one magnetic run in fifty ended in another state."}, "notes": ["The moments are spins alone, and a site's is that within a sphere whose radius is about 0.4 of its atom's shortest bond.", "A label such as Co1 counts that element's sites, in the structure's order.", "The values with spin–orbit coupling rest on a further run, with no atom moved and the spins started along c. All the others leave it out.", "Moments that are too large can reverse the polarisation's sign, as they do in iron.", "r²SCAN puts the magnetic metals Cr, Fe and Co too low in energy beside many of their compounds, so one that has been made can seem unstable, most of all where that element is among its competing phases.", "In our tests r²SCAN made most magnetic metals' net moments too large, a few by over half. A weak moment can be several times too large, and even a large one may not be real.", "The magnetic orders were compared without spin–orbit coupling, which is strong on Ir, and can change which is lowest."], "caution": "Some of these results are doubtful; see the notes after them.", "structure": {"cell": {"a": 4.079, "c": 5.796}, "sites": [["Fe", "4i", 0, 0.5, 0.2407], ["Co", "1a", 0, 0, 0], ["Co", "1b", 0, 0, 0.5], ["Co", "1c", 0.5, 0.5, 0], ["Ir", "1d", 0.5, 0.5, 0.5]], "relaxed_in": "r²SCAN", "starting_structure": "a calculated one from the Alexandria database"}, "values": {"magnetic_order": "ferromagnetic", "kind_of_order_is_decided_in_this_method": true, "net_moment_μB_per_formula_unit": 18.87, "magnetisation_T": 2.28, "site_moments_μB": {"Fe": 3.18, "Co1": 1.99, "Co2": 2.02, "Co3": 2.0, "Ir": 0.89}, "spin_polarisation_at_fermi_level_percent": -43, "with_spin_orbit": {"sizes_of_spin_moments_μB": {"Fe": 3.16, "Co": 1.99, "Ir": 0.87}, "net_spin_moment_μB_per_formula_unit": 18.74}, "without_it_on_the_same_k_points": {"sizes_of_spin_moments_μB": {"Fe": 3.17, "Co": 1.99, "Ir": 0.88}, "net_spin_moment_μB_per_formula_unit": 18.77}, "list_of_orders": [{"order": "parallel spins", "energy_meV_per_magnetic_atom": 0}, {"order": "spins opposed in none of the Co1–Fe pairs at 2.47 Å and all of the Co2–Fe pairs at 2.53 Å", "energy_meV_per_magnetic_atom": 201}, {"order": "spins opposed in half of the Co1–Fe pairs at 2.47 Å, half of the Co2–Fe pairs at 2.53 Å and all of the Fe–Fe pairs at 2.79 Å (1.3 to 1.6 μB on Co)", "energy_meV_per_magnetic_atom": 331}, {"order": "spins opposed in all of the Co1–Fe pairs at 2.47 Å and all of the Co2–Fe pairs at 2.53 Å", "energy_meV_per_magnetic_atom": 425}]}, "ground_state": {"method": "r²SCAN", "program": "dft", "energy_above_hull_meV_per_atom": 13}, "notes_on_the_results": {"notes": ["By their coarse meshes of k-points, the list's energies can be several meV off.", "The polarisation is averaged over about 0.1 eV, and is negative since it favours the minority spin.", "This is the lowest state found from 19 collinear starts. The list's distances and energies, per Fe or Co atom, are from rougher runs with fewer k-points, on the structure relaxed from parallel spins. The list leaves out further states, from +215 up."]}}